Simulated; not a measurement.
{"formula": "AgMgSnSe4", "space_group": "Imma", "property": "relaxed structure and formation energy", "method": {"name": "r²SCAN+rVV10", "program": "dft"}, "notes": ["A learned potential took the relaxation's first steps, and DFT finished it. No distortion of lower symmetry was looked for, except any that an order of spins or orbitals brings, so the crystal may be unstable against one.", "The values with spin–orbit coupling rest on a further run, with no atom moved. All the others leave it out.", "The hull is built from a list of measured and predicted phases of these elements, in the same method. Most of those were relaxed by a learned potential and then loosely by DFT, which in a few left the potential's cell as it was.", "In our tests the cohesive energies of 22 transition metals missed by 0.4 eV per atom on average, and a compound carries its elements' errors in proportion.", "The states at the Fermi level are averaged over about 0.1 eV.", "A label such as Se1 counts that element's sites, in the structure's order.", "The formation energy is relative to fcc Ag, hcp Mg, grey Sn and trigonal Se.", "Our list of phases has no other structure of this formula, so none was compared."], "values": {"formation_energy_eV_per_atom": -0.545, "energy_above_hull_meV_per_atom": 98, "cohesive_energy_eV_per_atom": 3.3, "band_gap_eV": 0.0, "states_at_fermi_level_per_eV_per_atom": 0.35, "unenhanced_sommerfeld_coefficient_mJ_per_K2_per_mol_of_atoms": 0.82, "density_g_per_cm3": 5.65, "volume_Å3_per_atom": 23.82, "magnetic_order": "none", "formation_energy_with_spin_orbit_eV_per_atom": -0.543, "band_gap_with_spin_orbit_eV": 0.0, "states_at_fermi_level_with_spin_orbit_per_eV_per_atom": 0.36, "dimensions_of_bonding": 3, "is_polar": false, "nearest_neighbours_Å": {"Ag–Se": 2.54, "Sn–Se": 2.65, "Mg–Se": 2.69}, "neighbours": {"Ag": "6 Se (2 at 2.54, 2 at 2.68 and 2 at 3.53 Å) [2 more Se at 4.08 Å]", "Mg": "6 Se at 2.69 Å [MgSe₆ octahedron, angles 77 to 103°]", "Sn": "6 Se (2 at 2.65 and 4 at 2.76 Å) [SnSe₆ octahedron, angles 82 to 98°]", "Se1": "2 Ag at 2.68 and 3.53 Å, 1 Mg at 2.69 Å and 2 Sn at 2.76 Å", "Se2": "1 Ag at 2.54 Å, 1 Sn at 2.65 Å and 2 Mg at 2.69 Å"}, "shortest_distances_of_other_pairs_Å": {"Mg–Sn": 3.8, "Ag–Sn": 3.89}, "lowest_mixture_of_other_formulas": [{"formula": "SnSe2", "space_group": "P-3m1", "share_of_atoms": 0.375, "formation_energy_eV_per_atom": -0.443, "structure_is_from": "the Materials Project"}, {"formula": "Ag8SnSe6", "space_group": "Pmn2_1", "share_of_atoms": 0.268, "formation_energy_eV_per_atom": -0.191, "structure_is_from": "the Materials Project"}, {"formula": "MgSe2", "space_group": "Pa-3", "share_of_atoms": 0.214, "formation_energy_eV_per_atom": -1.004, "structure_is_from": "the Materials Project"}, {"formula": "MgSe", "space_group": "Fm-3m", "share_of_atoms": 0.143, "formation_energy_eV_per_atom": -1.473, "structure_is_from": "the Materials Project"}], "energy_above_that_mixture_meV_per_atom": 98}, "structure": {"cell": {"a": 8.271, "b": 8.359, "c": 9.645}, "sites": [["Ag", "4e", 0, 0.25, 0.5918], ["Mg", "4a", 0, 0, 0], ["Sn", "4c", 0.25, 0.25, 0.25], ["Se", "8h", 0, 0.033, 0.2775], ["Se", "8i", 0.2033, 0.25, -0.0223]], "relaxed_in": "r²SCAN+rVV10", "before_relaxation": {"source": "a calculated one from the Alexandria database", "space_group": "Imma", "cell": {"a": 8.052, "b": 8.109, "c": 11.063}, "sites": [["Ag", "4e", 0, 0.25, 0.6113], ["Mg", "4a", 0, 0, 0], ["Sn", "4c", 0.25, 0.25, 0.25], ["Se", "8h", 0, 0.0139, 0.2474], ["Se", "8i", 0.2232, 0.25, 0.0071]]}}, "notes_on_the_results": {"notes": ["Through its 6 Se, Ag shares faces with 2 Sn, edges with 2 Ag, and corners with 8 Mg and 4 Sn. Through its 6 Se, Mg shares edges with 2 Mg and 4 Sn, and corners with 8 Ag. Through its 6 Se, Sn shares faces with 2 Ag, edges with 4 Mg and 2 Sn, and corners with 4 Ag.", "No lower state came from starting with parallel or opposed spins."], "on_the_method": {"known_error": "On compounds with a large volume per atom in our tests, it missed measured formation enthalpies by 0.06 eV per atom and volumes by 1.7% on average. Its competing phases and elements may have used any of our builds. Put on one zero, their energies agreed within 0.13 meV per atom in nine of ten, but about one magnetic run in fifty ended in another state."}}, "run_times": {"relaxation_and_ground_state": ["The learned potential PET-MAD, first guess at the structure, which DFT may not use (14 atoms): 15 s on 4 vCPUs (AMD EPYC).", "r²SCAN+rVV10 single point, 3 runs (14 atoms): from 17 s (3×3×3 k-mesh, spin-polarised) to 19 s (128 k-points, light settings) on 4 vCPUs (AMD EPYC), summing to 54 s.", "r²SCAN+rVV10 single point, 9 runs: from 10 s (14 atoms, 108 k-points, spin-polarised, light settings) to 23 s (28 atoms, 64 k-points, spin-polarised, light settings) on 16 vCPUs (AMD EPYC), summing to 2.5 min.", "r²SCAN+rVV10 relaxation, 2 runs (14 atoms, 5×5×5 k-mesh): 13 s (2 steps) and 40 s (14 steps) on 16 vCPUs (AMD EPYC).", "r²SCAN+rVV10 single point with band energies (14 atoms, 5×5×5 k-mesh, bands at 153 k-points): 21 s on 16 vCPUs (AMD EPYC).", "r²SCAN+rVV10 single point with density of states (14 atoms, 4×4×4 k-mesh, 8×8×8 k-mesh for the density of states): 14 s on 16 vCPUs (AMD EPYC).", "r²SCAN+rVV10+SOC single point with density of states (14 atoms, 4×4×4 k-mesh, 8×8×8 k-mesh for the density of states): 45 s on 16 vCPUs (AMD EPYC).", "Together these used 80 vCPU-minutes."]}}